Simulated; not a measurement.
{"property": "hyperfine couplings of a paramagnetic defect, as ESR and ENDOR would see them", "host": "hexagonal La₂O₃", "formula": "La2O3", "defect": "Al on a site of La next to Sr on a site of La", "symbol": "Al_La–Sr_La", "charge": 0, "spin_S": "1/2", "method": "Every coupling is calculated by DFT, and not measured, in the plane-wave PAW program VASP 6.6.1 (a patched build), with the tensors as in Szász, Hornos, Marsman and Gali (Phys. Rev. B 88, 075202). Each is under its method's name: the screened hybrid HSE06; DD-PBE0, an unscreened hybrid with a share of 1/ε∞ = 0.225 of exact exchange (with ε∞ from r²SCAN in our DFT code); the meta-GGA r²SCAN; or the GGA PBEsol. With less exact exchange a trapped carrier tends to spread further. The cell has 120 sites, on r²SCAN's lattice from our DFT code, with the Γ point alone, a cutoff of 400 eV and the PAW files Al_GW, La_GW, O and Sr_sv_GW. The starting structure and the spin came from an earlier search over sites, shapes and spins, in r²SCAN and HSE06 in our DFT code. HSE06 relaxed it at that spin, aiming at forces under 0.05 eV/Å. Each method was then made self-consistent at that one structure and spin, from HSE06's orbitals. The contact term includes VASP's perturbative term for the core's polarisation at O, which VASP finds with a GGA's potential in every method. It leaves out the frozen core's polarisation at Al, La and Sr. No quadrupole coupling is given for La, as the field gradient there depends too much on the PAW file or on spin–orbit coupling. The calculation is scalar-relativistic, with no spin–orbit coupling, and so has no g shift and no orbital term. It has no vibrations either. Nuclear spins, moments and abundances are from EasySpin's table, after Stone (IAEA INDC(NDS)-0658 and 0650).", "lab_check": "For nuclei other than transition-metal guests' own, the method passed its check against 73 measured couplings of 45 centres: HSE06's median error in a coupling's size was 7%, with 65 within 30%. DD-PBE0's was 7%, r²SCAN's 10% and PBEsol's 19%. HSE06's median error in 16 measured quadrupole couplings' sizes was 8%, and 58 of 71 centres had the point group of their source's model. Signs weren't checked, and many of the measured values were read from abstracts or from others' tables. Another 8 measured centres have no finished calculation.", "known_error": "In tests in HSE06 on a few centres, the largest coupling of the atom with the most spin changed by up to 7% in a cell twice as large (5 centres, in SiC, AlN, Si₃N₄ and HfO₂), by up to 3% with a higher cutoff and finer grids (9 centres), and by under 1% when relaxed further (10). In the first two of those tests, weaker couplings changed by up to 11% and 6%. All of those were at the Γ point. For five more centres in smaller cells of InGaZnO₄, In₂O₃ and ZnO, three of them at a mean-value point, the higher cutoff and finer grids changed none by over 4%. In narrower gaps the spin reaches further, and the errors are larger: for Se⁺ in Si, in PBEsol, 512 sites on a mesh changed the nearest Si's coupling by about 20%, and a weaker one by over a factor of two. Each PAW file was tested on a few small radicals or free ions, against all-electron X2C in PySCF in the same functional, with the coupling's operator by our own code. Each isotope below has VASP's error in a for the worst test with s-like spin, and for the worst with pure p or d spin, whose a comes from polarisation alone, where there was such a test. Those errors are percentages of the all-electron HSE06 value, and a positive one lies on the side away from zero. With p or d spin, much of r²SCAN's and PBEsol's difference from HSE06 in a is this error in the core's treatment, so b and the atoms' spins compare the functionals more fairly. The field gradients weren't tested in that way. Quadrupole couplings of B, Zn, Ga, Ge and In may be somewhat off. Searching 61 defects again, with three times the random moves, found a lower state at 7 of their 183 stable charges (4%).", "definitions": "Couplings are for H = S·A·I, with the state's whole spin S, and include the sign of the isotope's magnetic moment. The isotropic part a is the contact term. The axial part b is half of the dipolar principal value of largest size, so an axial tensor has a + 2b along its axis and a − b across it. At g = 2, 28.0 MHz splits a line by 1 mT. Vzz is the electric field gradient's principal value of largest size, and η is |Vxx − Vyy|/|Vzz|. In the methods other than HSE06, b and Vzz are from the principal values whose axes lie nearest to HSE06's. An atom's spin is the net spin, in electrons, of all the space that is nearer to it than to any other atom, so a vacancy's is shared among its neighbours. The parts by angular momentum are those within its PAW sphere, which misses much of a diffuse orbital and can take in some of a neighbour's. Places are in Å from the defect's middle. They and the axes are in the Cartesian frame of the primitive cell below. A small v is a vacancy.", "notes": ["The search met a lower state, at this charge or another, in which the host had rearranged further or another defect had formed. That state wasn't taken as a start.", "The quadrupole coupling of Al may be somewhat too small, through its PAW file."], "structure_in_HSE06": {"in_words": "One Sr lies on a 7-fold site of La, with 6 O at 2.39 to 2.81 Å. One Al lies 0.77 Å from a 7-fold site of La, with 4 O at 1.79 to 1.81 Å. Those two atoms are 3.45 Å apart.", "atoms_as_element_x_y_z_spin": ["Sr -1.01 0.57 -1.28 0.00", "Al 1.01 -0.57 1.28 0.00", "O -0.43 0.36 1.81 0.11", "O 0.95 -0.56 -0.51 0.00", "O 2.57 0.32 1.48 0.01", "O 0.99 -2.37 1.49 0.00", "O -2.87 -0.60 -0.31 0.00", "O -0.99 2.80 -0.36 0.00", "O -3.06 1.70 -2.58 0.00", "O 1.09 1.76 -2.66 0.00", "O -0.99 -1.88 -2.65 0.00", "La 2.94 0.54 -1.14 0.00", "La 0.96 -2.83 -1.15 0.00", "O 1.01 1.82 3.64 0.83", "O -1.00 0.53 -4.69 0.00", "O 3.29 -1.89 3.68 0.00", "La -0.98 2.83 -4.10 0.00", "O -1.31 -1.96 3.68 0.00", "La -2.96 -0.65 -4.09 0.00", "La 0.99 -0.58 -4.13 0.00"]}, "spin_on_all_atoms_by_element": {"HSE06": {"Al": 0.0, "La": -0.01, "O": 1.01, "Sr": 0.0}, "DD-PBE0": {"Al": 0.0, "La": -0.01, "O": 1.01, "Sr": 0.0}, "r²SCAN": {"Al": 0.0, "La": -0.01, "O": 1.01, "Sr": 0.0}, "PBEsol": {"Al": 0.0, "La": -0.01, "O": 1.01, "Sr": 0.0}}, "isotopes": {"²⁷Al": {"I": "5/2", "γ/2π_MHz/T": 11.103, "Q_barn": 0.1466, "natural_abundance_percent": 100.0, "tests_on_radicals": {"with s-like spin": {"all_electron_a_in_HSE06_MHz": 640, "VASP's_error_percent": {"HSE06": -1, "r²SCAN": -5, "PBEsol": 0}}, "with pure p spin": {"all_electron_a_in_HSE06_MHz": -118, "VASP's_error_percent": {"HSE06": 4, "r²SCAN": 11, "PBEsol": -4}}, "VASP's_error_in_b_in_HSE06_percent": 0}}, "⁸⁷Sr": {"I": "9/2", "γ/2π_MHz/T": -1.851, "Q_barn": 0.305, "natural_abundance_percent": 7.0, "tests_on_radicals": {"with s-like spin": {"all_electron_a_in_HSE06_MHz": -405, "VASP's_error_percent": {"HSE06": -2, "r²SCAN": 24, "PBEsol": -1}}, "VASP's_error_in_b_in_HSE06_percent": 8}}, "¹⁷O": {"I": "5/2", "γ/2π_MHz/T": -5.774, "Q_barn": -0.0256, "natural_abundance_percent": 0.038, "tests_on_radicals": {"with s-like spin": {"all_electron_a_in_HSE06_MHz": -275, "VASP's_error_percent": {"HSE06": 3, "r²SCAN": 15, "PBEsol": 6}}, "with pure p spin": {"all_electron_a_in_HSE06_MHz": -58.8, "VASP's_error_percent": {"HSE06": 5, "r²SCAN": 69, "PBEsol": 19}}, "VASP's_error_in_b_in_HSE06_percent": 2}}, "¹³⁹La": {"I": "7/2", "γ/2π_MHz/T": 6.061, "Q_barn": 0.2, "natural_abundance_percent": 99.91, "tests_on_radicals": {"with pure d spin": "none", "with s-like spin": {"all_electron_a_in_HSE06_MHz": 2920, "VASP's_error_percent": {"HSE06": -8, "r²SCAN": -11, "PBEsol": -17}}, "VASP's_error_in_b_in_HSE06_percent": -2}}}, "about_the_shells": "No symmetry was imposed on the runs. The approximate point group has those of the crystal's operations that keep the nearby atoms within 0.07 Å (0.2 Å in a flexible network, if its bonds match), and the main spins and their couplings within 15%, in HSE06 or on a mesh if one was run. Spins and tensors are averaged over it, since the supercell and its k-point often have less symmetry than the defect. Where they split like nuclei by more than that, the group found is too low. A shell is the nuclei of one element that lie about as far from the defect's middle and whose principal values match within about 5% of the largest, by symmetry or by chance. Its values are their mean, and its place, neighbours and axis are those of one of them. Only the defect's own atoms, those with the most spin and the most strongly coupled are given, and none that lies nearly as close to the defect's image in the next cell. The values are for one frozen structure, whose spin can be gathered on fewer atoms than ESR finds. A real centre that hops or tunnels between like distortions shows their average, and one on another of the host's sites may differ.", "approximate_point_group": "C1", "shells": [{"nucleus": "²⁷Al", "count": 1, "role": "the defect's own", "place_Å": "1.01 -0.57 1.28", "from_the_nearest_atom_with_the_most_spin_Å": 3.36, "neighbours": "4 O at 1.79 to 1.81 Å", "spin_on_each_atom": {"HSE06": -0.003, "DD-PBE0": -0.003, "r²SCAN": -0.002, "PBEsol": -0.001}, "spin_in_its_sphere_in_HSE06": {"s": -0.001, "p": -0.001}, "isotropic_a_MHz": {"HSE06": -4.37, "DD-PBE0": -4.47, "r²SCAN": -5.74, "PBEsol": -6.0}, "axial_b_MHz": {"HSE06": 0.5, "DD-PBE0": 0.5, "r²SCAN": 0.49, "PBEsol": 0.43}, "principal_values_in_HSE06_MHz": [-5.13, -4.6, -3.37], "axis_of_b_in_HSE06": "-0.10 0.78 0.62", "quadrupole_coupling_eQVzz/h_MHz": {"HSE06": 6.36, "DD-PBE0": 6.34, "r²SCAN": 6.09, "PBEsol": 6.22}, "η_in_HSE06": 0.28}, {"nucleus": "⁸⁷Sr", "count": 1, "role": "the defect's own", "place_Å": "-1.01 0.57 -1.28", "from_the_nearest_atom_with_the_most_spin_Å": 5.46, "neighbours": "6 O at 2.39 to 2.81 Å", "spin_on_each_atom": {"HSE06": 0.0, "DD-PBE0": 0.0, "r²SCAN": 0.0, "PBEsol": 0.0}, "isotropic_a_MHz": {"HSE06": 0.23, "DD-PBE0": 0.25, "r²SCAN": 0.42, "PBEsol": 0.59}, "axial_b_MHz": {"HSE06": -0.06, "DD-PBE0": -0.06, "r²SCAN": -0.07, "PBEsol": -0.08}, "principal_values_in_HSE06_MHz": [0.29, 0.28, 0.12], "axis_of_b_in_HSE06": "0.38 0.15 0.91", "quadrupole_coupling_eQVzz/h_MHz": {"HSE06": 86.7, "DD-PBE0": 86.7, "r²SCAN": 89.3, "PBEsol": 83.3}, "η_in_HSE06": 0.2}, {"nucleus": "¹⁷O", "count": 1, "role": "the one with the most spin in HSE06", "place_Å": "1.01 1.82 3.64", "neighbours": "5 La at 2.63 to 2.79 Å and 3 O at 2.74 to 2.98 Å", "spin_on_each_atom": {"HSE06": 0.833, "DD-PBE0": 0.82, "r²SCAN": 0.745, "PBEsol": 0.584}, "spin_in_its_sphere_in_HSE06": {"s": 0.012, "p": 0.664}, "isotropic_a_MHz": {"HSE06": -46.1, "DD-PBE0": -44.2, "r²SCAN": -88.8, "PBEsol": -25.5}, "core's_part_of_a_in_HSE06_MHz": 104, "axial_b_MHz": {"HSE06": -121, "DD-PBE0": -119, "r²SCAN": -110, "PBEsol": -83.5}, "principal_values_in_HSE06_MHz": [-287, 75.0, 74.2], "axis_of_b_in_HSE06": "0.26 0.64 0.72", "quadrupole_coupling_eQVzz/h_MHz": {"HSE06": -14.8, "DD-PBE0": -14.6, "r²SCAN": -13.1, "PBEsol": -9.53}, "η_in_HSE06": 0.01}, {"nucleus": "¹³⁹La", "count": 1, "place_Å": "0.97 4.03 5.07", "from_the_nearest_atom_with_the_most_spin_Å": 2.63, "neighbours": "7 O at 2.33 to 2.70 Å", "spin_on_each_atom": {"HSE06": 0.013, "DD-PBE0": 0.013, "r²SCAN": 0.012, "PBEsol": 0.012}, "spin_in_its_sphere_in_HSE06": {"s": 0.001, "p": 0.01, "d": -0.002, "f": 0.003}, "isotropic_a_MHz": {"HSE06": 9.85, "DD-PBE0": 7.33, "r²SCAN": 15.1, "PBEsol": -11.6}, "axial_b_MHz": {"HSE06": 27.0, "DD-PBE0": 27.0, "r²SCAN": 27.7, "PBEsol": 24.3}, "principal_values_in_HSE06_MHz": [63.8, -17.2, -17.1], "axis_of_b_in_HSE06": "0.00 0.84 0.54"}, {"nucleus": "¹⁷O", "count": 1, "place_Å": "-0.43 0.36 1.81", "from_the_nearest_atom_with_the_most_spin_Å": 2.74, "neighbours": "1 Al at 1.79 Å and 3 La at 2.49 to 3.24 Å", "spin_on_each_atom": {"HSE06": 0.111, "DD-PBE0": 0.118, "r²SCAN": 0.147, "PBEsol": 0.181}, "spin_in_its_sphere_in_HSE06": {"s": 0.003, "p": 0.099}, "isotropic_a_MHz": {"HSE06": -17.8, "DD-PBE0": -17.4, "r²SCAN": -25.5, "PBEsol": -13.5}, "core's_part_of_a_in_HSE06_MHz": 16.1, "axial_b_MHz": {"HSE06": -18.8, "DD-PBE0": -19.8, "r²SCAN": -23.8, "PBEsol": -27.1}, "principal_values_in_HSE06_MHz": [-55.3, 1.29, 0.73], "axis_of_b_in_HSE06": "0.53 0.41 0.74", "quadrupole_coupling_eQVzz/h_MHz": {"HSE06": 2.09, "DD-PBE0": 2.15, "r²SCAN": 2.31, "PBEsol": 2.59}, "η_in_HSE06": 0.46}, {"nucleus": "¹³⁹La", "count": 1, "place_Å": "-0.97 2.78 1.99", "from_the_nearest_atom_with_the_most_spin_Å": 2.75, "neighbours": "7 O at 2.35 to 2.76 Å", "spin_on_each_atom": {"HSE06": -0.006, "DD-PBE0": -0.006, "r²SCAN": -0.007, "PBEsol": -0.006}, "spin_in_its_sphere_in_HSE06": {"p": -0.001, "d": -0.003, "f": -0.001}, "isotropic_a_MHz": {"HSE06": -18.7, "DD-PBE0": -18.7, "r²SCAN": -20.9, "PBEsol": -17.4}, "axial_b_MHz": {"HSE06": 0.45, "DD-PBE0": 0.47, "r²SCAN": 0.57, "PBEsol": 0.43}, "principal_values_in_HSE06_MHz": [-19.3, -18.9, -17.8], "axis_of_b_in_HSE06": "0.92 0.30 -0.25"}, {"nucleus": "¹³⁹La", "count": 1, "place_Å": "2.96 2.75 2.01", "from_the_nearest_atom_with_the_most_spin_Å": 2.71, "neighbours": "7 O at 2.36 to 2.78 Å", "spin_on_each_atom": {"HSE06": -0.005, "DD-PBE0": -0.005, "r²SCAN": -0.005, "PBEsol": -0.005}, "spin_in_its_sphere_in_HSE06": {"p": -0.001, "d": -0.002, "f": -0.001}, "isotropic_a_MHz": {"HSE06": -13.0, "DD-PBE0": -12.6, "r²SCAN": -13.7, "PBEsol": -10.5}, "axial_b_MHz": {"HSE06": -1.53, "DD-PBE0": -1.5, "r²SCAN": -1.52, "PBEsol": -1.19}, "principal_values_in_HSE06_MHz": [-16.1, -12.0, -11.0], "axis_of_b_in_HSE06": "0.69 0.39 -0.61"}, {"nucleus": "¹⁷O", "count": 1, "place_Å": "2.90 2.74 5.64", "from_the_nearest_atom_with_the_most_spin_Å": 2.91, "neighbours": "4 La at 2.38 to 2.47 Å", "spin_on_each_atom": {"HSE06": 0.03, "DD-PBE0": 0.032, "r²SCAN": 0.042, "PBEsol": 0.062}, "spin_in_its_sphere_in_HSE06": {"s": 0.001, "p": 0.028}, "isotropic_a_MHz": {"HSE06": -4.11, "DD-PBE0": -3.96, "r²SCAN": -6.41, "PBEsol": -3.31}, "core's_part_of_a_in_HSE06_MHz": 4.56, "axial_b_MHz": {"HSE06": -5.48, "DD-PBE0": -5.74, "r²SCAN": -7.31, "PBEsol": -9.7}, "principal_values_in_HSE06_MHz": [-15.1, 1.4, 1.34], "axis_of_b_in_HSE06": "0.51 0.44 0.74", "quadrupole_coupling_eQVzz/h_MHz": {"HSE06": -0.86, "DD-PBE0": -0.89, "r²SCAN": -1.01, "PBEsol": -1.32}, "η_in_HSE06": 0.1}], "agreement_between_methods": {"about": "Each is against HSE06. The overlap is 1 − Σ|s − s′|/Σ(|s| + |s′|) over all atoms, and is 1 where their spins are the same. The counts and the mean are over the shells above that have a principal value of 5 MHz or more in HSE06, and the mean is of the changes' sizes, in the principal value whose axis lies nearest to that of HSE06's largest. DD-PBE0 has nearly HSE06's share of exact exchange in this host, so their agreement is little test.", "DD-PBE0": {"overlap_of_the_atoms'_spins": 0.99, "shells_with_the_same_sign_of_a": "7 of 7", "same_strongest_shell": true, "mean_change_in_the_largest_principal_value_percent": 2}, "r²SCAN": {"overlap_of_the_atoms'_spins": 0.91, "shells_with_the_same_sign_of_a": "7 of 7", "same_strongest_shell": true, "mean_change_in_the_largest_principal_value_percent": 19}, "PBEsol": {"overlap_of_the_atoms'_spins": 0.76, "shells_with_the_same_sign_of_a": "6 of 7", "same_strongest_shell": true, "mean_change_in_the_largest_principal_value_percent": 30}}, "host_crystal": {"space_group": "P-3m1", "primitive_cell_Å": ["3.9352 0.0000 0.0000", "-1.9676 3.4080 0.0000", "0.0000 0.0000 6.1270"], "supercell_matrix": [[2, 4, 0], [2, -2, 0], [-1, -2, -2]], "nearest_image_Å": 13.6}, "run_times": ["a rough start in PBEsol or PBEsol+U, an HSE06 relaxation, and the couplings in HSE06 and then in the three other methods, in VASP (120 atoms): 10,592 s on 16 vCPUs (AMD EPYC)."]}